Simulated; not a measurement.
{"step": "cyclo[CH(CH3)CH2CH2CH2CH2]* → cyclo[C(CH3)CH2CH2CH2CH2]* + H*", "face": "Rh(111)", "about": "Part of a network of reactions for the thermal atomic layer deposition of Rh on itself. The slab was cut from the crystal at rev-vdW-DF2's lattice (a = 3.811 Å), and is 6.6 Å thick, with its lowest 50% of atoms held. In rev-vdW-DF2's tests of this slab with Cl, CO and an adatom, a finer k-mesh than the energies' moved an energy of adsorption by up to 0.01 eV (0.6%), a wider cell (where the site was the same) by 0.04 eV (2.1%), and more held layers by 0.06 eV (3.0%), where the percentages are of those energies' mean size. The clean slab has no moment in rev-vdW-DF2, but r²SCAN+rVV10 has a magnetic state that is 3 meV an atom lower, which isn't used.", "method": "Plane-wave PAW DFT in our DFT code. rev-vdW-DF2 made the structures and vibrations, from starts that learned potentials proposed, and r²SCAN+rVV10, optB88-vdW and RPBE are single points on those structures. optB88-vdW is close kin to rev-vdW-DF2, so their agreement shows little, and RPBE has no dispersion, so it binds large fragments too weakly. A star marks what is adsorbed. Each fragment is alone in its cell on a clean face, where a film that grows is crowded and rough. Energies are electronic, with no zero-point energy unless they say so. The slab is Rh64, with its lowest 32 atoms held, in a cell of 1.01 nm² by 25 Å, with a dipole correction. Its k-mesh is 2×2 shifted for structures and 3×3 shifted for energies, which are extrapolated from a Gaussian smearing of 0.2 eV. Each energy had a search for lower electronic states. rev-vdW-DF2's also tested for a magnet, and the other methods have spin only where it found one. Wavenumbers are with the slab held still, so by the reduced mass the stretch of a bond to one of its atoms is too low, by up to about half where that atom is much the lighter. Reactants and products are each at their lowest found, and apart, from runs that aren't among those timed here. Free molecules and solids were relaxed in rev-vdW-DF2 too, in cells and meshes of their own, and each method has one cutoff for them and the slab. Atoms count as bonded within 1.22 times the sum of their covalent radii plus 0.1 Å, and hollows of different stacking aren't told apart.", "search": "The learned potential PET-MAD began 18 scans and 40 guesses with the bonds half made, and refined the lowest, which it also tried at 24 other places. Another learned potential climbed from 32 copies of the lowest tops. DFT tried 2 of the lowest paths, and a lower one may exist. Moves between sites and conformers are taken to be faster than the step. One calculator jumped between all these structures, which is the likely cause of any warning on its trajectory's energy.", "known_errors": ["Against 15 barriers of small molecules on Ru, Rh, Ir and NiAl, derived from measurements (three are those of functionals that match molecular beams, one of them RPBE), the mean absolute error was 0.41 eV (46% of the mean size) in rev-vdW-DF2, 0.50 (55%) in r²SCAN+rVV10, 0.35 (39%) in optB88-vdW and 0.16 (18%) in RPBE. On average rev-vdW-DF2 put the 7 from the gas 0.56 eV (77%) too low, the 5 splittings on the surface 0.29 eV (31%) too low and the 3 recombinations 0.28 eV (22%) too high. In rev-vdW-DF2, 29 differences between them of over 0.2 eV (0.87 on average) were 58% off, and 86% had the right sign. So rev-vdW-DF2 missed our pass mark (0.2 eV and 25%, with differences under 50% off and 85% right in sign). RPBE met it. Trends between faces are barely tested. No measured case had a halogen, a precursor or a large ligand, or was on Mo or a silicide.", "A random 162 steps were searched again on PET-MAD alone, about three times as hard and from another seed. In rev-vdW-DF2 its top was over 0.1 eV lower (about 14% of a typical barrier) in 24, and that much higher in 11. Only 10 of the lower ones were converged saddles that lead to the products, and those were at most 0.5 eV lower.", "As a test of the program alone, VASP made r²SCAN+rVV10 single points on the same structures for 1099 steps of smaller fragments without spin. Its barriers differed from our DFT code's by a mean 0.004 eV (0.6% of their mean size), and by at most 0.03."], "outcome": "The top is a saddle that was converged on DFT's forces, with a negative curvature along its mode. DFT relaxations from its two sides gave the structures before and after it. Those could stop at 0.05 eV/Å, so either may be a shelf and no true minimum.", "top_above_the_reactants_eV": {"rev-vdW-DF2": 0.78, "r²SCAN+rVV10": 0.72, "optB88-vdW": 0.88, "RPBE": 1.19, "range": "0.47 eV, 53% of their mean size (0.16 eV without RPBE)"}, "top_above_the_free_molecule_eV": {"rev-vdW-DF2": 0.0, "r²SCAN+rVV10": -0.26, "optB88-vdW": 0.01, "RPBE": 1.56, "range": "1.82 eV, 398% of their mean size (0.27 eV without RPBE)", "signs": "differ, but only by RPBE's"}, "reaction_energy_eV": {"rev-vdW-DF2": 0.09, "r²SCAN+rVV10": -0.07, "optB88-vdW": 0.2, "RPBE": 0.64, "range": "0.71 eV, 284% of their mean size (0.27 eV without RPBE)", "signs": "differ"}, "rates": {"about": "By transition-state theory, at kT/h over the highest in free energy of the top and the two sides, with no tunnelling, diffusion or count of equivalent paths. Where two fragments meet, a constant is per site, and is to be multiplied by both coverages. The adsorbate's atoms vibrate harmonically on a rigid slab, with imaginary modes and those under 50 cm⁻¹ raised to that, which understates the entropy of what is loosely bound.", "°C": [200, 300, 400], "forward": {"rev-vdW-DF2_zero_point_change_to_the_top_eV": -0.15, "rev-vdW-DF2_prefactor_over_the_top_at_300_°C_per_s": "9.9e+11", "log10_rate_constant_per_s": {"rev-vdW-DF2": [5.2, 6.5, 7.3], "r²SCAN+rVV10": [5.9, 7.0, 7.8], "optB88-vdW": [4.1, 5.5, 6.5], "RPBE": [0.8, 2.8, 4.2], "range": [5.1, 4.2, 3.6], "range_without_RPBE": [1.8, 1.5, 1.3]}}, "backward": {"rev-vdW-DF2_zero_point_change_to_the_top_eV": 0.02, "rev-vdW-DF2_prefactor_over_the_top_at_300_°C_per_s": "2.0e+13", "log10_rate_constant_per_s": {"rev-vdW-DF2": [5.7, 7.1, 8.0], "r²SCAN+rVV10": [4.7, 6.2, 7.3], "optB88-vdW": [5.7, 7.1, 8.1], "RPBE": [7.2, 8.3, 9.1], "range": [2.5, 2.1, 1.8], "range_without_RPBE": [1.0, 0.9, 0.8]}}, "from_the_gas": {"about": "Of an ideal gas that is trapped at every collision, and then either leaves or takes this step, on 15 sites a nm².", "collisions_per_site_and_s_at_10_Pa": [8800.0, 8000.0, 7400.0], "log10_chance_per_collision": {"rev-vdW-DF2": [-3.1, -3.3, -3.4], "r²SCAN+rVV10": [-0.5, -1.0, -1.4], "optB88-vdW": [-3.1, -3.3, -3.4], "RPBE": [-19.6, -16.9, -15.0], "range": [19.1, 15.9, 13.6], "range_without_RPBE": [2.6, 2.3, 2.0]}}}, "in_rev-vdW-DF2": {"apart": {"cyclo[CH(CH3)CH2CH2CH2CH2]*": "H to 1 Rh", "cyclo[C(CH3)CH2CH2CH2CH2]*": "C to 1 Rh", "H*": "H to 3 Rh"}, "along_the_path": {"before": {"eV_against_the_top_on_the_structures_mesh": -0.75, "parting_C5–H6_Å": 1.14, "bonded": "H to 1 Rh"}, "top": {"eV_against_the_top_on_the_structures_mesh": 0.0, "parting_C5–H6_Å": 1.56, "bonded": "C to 1 Rh; H to 1 Rh"}, "after": {"eV_against_the_top_on_the_structures_mesh": -0.51, "parting_C5–H6_Å": 2.46, "bonded": "C to 1 Rh; H to 3 Rh"}}, "at_the_top": {"bonds_to_the_slab_Å": {"C5–Rh(s)": [2.38], "H6–Rh(s)": [1.64]}, "own_bonds_Å": {"C1–C5": 1.51, "C5–C7": 1.53, "C7–C10": 1.53, "C10–C13": 1.54, "C5–C16": 1.54, "C13–C16": 1.53}, "bader_charge_e": 0.02, "bader_charges_e": {"C1": 0.01, "C5": -0.08, "C7": 0.03, "C10": 0.02, "C13": 0.03, "C16": 0.03}, "work_function_eV": {"clean": 5.43, "with_it": 4.44}, "d_band_centre_of_the_bonded_atoms_when_clean_eV": -1.77, "largest_move_of_a_slab_atom_Å": 0.18, "wavenumbers_cm-1": "874i 55 65 73 122 165 189 232 242 287 334 432 478 559 604 698 772 819 873 882 910 965 987 989 1023 1093 1117 1127 1148 1180 1191 1242 1249 1272 1295 1345 1388 1397 1399 1409 1410 1428 1797 2691 2713 2828 2857 2868 2893 2919 2925 2956 2978 2995", "structure_Å": "C1 0.00 0.00 2.89; H2 -0.04 0.12 3.99; H3 -0.85 0.56 2.46; H4 0.93 0.48 2.53; C5 -0.05 -1.48 2.55; H6 0.93 -1.62 1.36; C7 -1.37 -2.16 2.96; H8 -2.23 -1.92 2.31; H9 -1.62 -1.74 3.96; C10 -1.07 -3.66 3.08; H11 -1.44 -4.21 2.19; H12 -1.60 -4.11 3.93; C13 0.47 -3.77 3.20; H14 0.80 -4.42 4.01; H15 0.88 -4.22 2.26; C16 0.97 -2.33 3.34; H17 2.01 -2.19 3.02; H18 0.90 -2.01 4.39; Rh(s) -0.21 -1.65 0.18"}}, "notes": ["In RPBE the reactant lies above the free molecule at this structure, so that method's rates here mean little.", "No barrier was sought between the gas and its adsorbed state."], "run_times": ["a search for a fragment's poses with the learned potential PET-MAD (82 atoms): 724 s on 16 vCPUs (AMD EPYC).", "a search for a step's saddles with the learned potential PET-MAD (82 atoms): 601 s on 16 vCPUs (AMD EPYC).", "rev-vdW-DF2 search for a saddle and its ends in our DFT code, with the learned potential PET-MAD choosing the steps (82 atoms): 493 s on 16 vCPUs (AMD EPYC).", "rev-vdW-DF2 relaxation of a slab in our DFT code (64 atoms): 27 s on 16 vCPUs (AMD EPYC).", "rev-vdW-DF2 single point on a slab in our DFT code, with a search for lower electronic states, 3 runs (64 to 82 atoms): 18 to 493 s each on 16 vCPUs (AMD EPYC, Intel Xeon).", "r²SCAN+rVV10 single point on a slab in our DFT code, with a search for lower electronic states, 2 runs (64 to 82 atoms): 101 to 251 s each on 16 vCPUs (AMD EPYC, Intel Xeon).", "optB88-vdW single point on a slab in our DFT code, with a search for lower electronic states, 2 runs (64 to 82 atoms): 40 to 96 s each on 16 vCPUs (AMD EPYC).", "RPBE single point on a slab in our DFT code, with a search for lower electronic states, 2 runs (64 to 82 atoms): 29 to 71 s each on 16 vCPUs (AMD EPYC, Intel Xeon).", "searches for saddles and their ends with a learned potential, and not DFT (82 atoms): 17 s on one shared H100.", "rev-vdW-DF2 force constants of an adsorbate by finite differences in our DFT code, 3 runs (82 atoms): 713 to 1,673 s each on 16 vCPUs (AMD EPYC, Intel Xeon)."]}